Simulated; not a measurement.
{"formula": "SnGe3", "space_group": "P-4m2", "property": "Bader charges", "method": {"name": "r²SCAN, with Bader's analysis of the density", "program": "our DFT code", "known_error": "In our tests on over 100 crystals, our DFT code's and VASP's mean charges of an element differed by 0.01 e in the median, and by about 0.3 e at most, in perchlorates, where our DFT code's match a calculation with all the electrons."}, "notes": ["Sites are numbered by element in the order of the structure's list, and are given only where an element's atoms differ by 0.05 e or more.", "A Bader charge is not an oxidation state: in a salt it's usually smaller, and in an alloy it also counts how the atoms share the space.", "Our own script averages the atoms' charges, and gives any maximum of the density on a bond between two like atoms of a non-metal or metalloid to those atoms.", "Electrons between the atoms, as in an electride, count as an atom's unless the density has a maximum there.", "The values leave out spin–orbit coupling.", "The remaining notes are on the crystal's structure and ground state.", "r²SCAN puts grey tin, the reference for Sn, about 0.1 eV per atom too far below white tin, the metal (against the real difference in Mehl et al., arXiv:2010.07168). So a metal's formation energy can be about 0.1 eV too high for each Sn atom, as our fit to measured intermetallics also finds, with a wide scatter. That changes its energy above the hull only where elemental Sn is a competing phase."], "caution": "The crystal's structure or ground state is in some doubt; see the notes after the results.", "structure": {"cell": {"a": 4.17, "c": 5.929}, "sites": [["Sn", "1a", 0, 0, 0], ["Ge", "1c", 0.5, 0.5, 0.5], ["Ge", "2g", 0, 0.5, 0.2675]], "relaxed_in": "r²SCAN", "starting_structure": "an ordered model of a disordered alloy, made by putting other elements into a structure from the Materials Project or the Crystallography Open Database and relaxing it with the learned potential PET-OMat"}, "values": {"mean_charges_e": {"Sn": 0.34, "Ge": -0.11}, "charges_of_unlike_sites_e": {"Ge1": 0.04, "Ge2": -0.19}, "mean_basin_volumes_Å3": {"Sn": 28.2, "Ge": 25.0}}, "ground_state": {"method": "r²SCAN", "program": "our DFT code", "energy_above_hull_meV_per_atom": 48, "magnetic_order": "none"}, "notes_on_the_results": {"notes": ["The remaining notes are on the crystal's structure and ground state.", "The ground state's bands, in r²SCAN, touch or overlap only slightly, and that functional can close a real gap."]}, "run_times": {"this_property": ["Our DFT code, r²SCAN single point with Bader charges (4 atoms, 1,936 k-points): 20 s on 4 vCPUs (AMD EPYC)."]}}